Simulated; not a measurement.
{"formula": "Ag2O(SO4)", "space_group": "C2/m", "property": "refractive index and optical absorption", "method": {"name": "r²SCAN by independent particles, moved to HSE06's gap, without excitons, local fields, phonons or spin–orbit coupling", "program": "dft"}, "notes": ["Coordinates of k are in the reciprocal axes of the conventional cell."], "caution": "Some of these results are doubtful; see the notes after them.", "values": {"refractive_index_at_589_nm": null, "onset_of_direct_absorption_at_1_per_μm_eV": null}, "structure": {"cell": {"a": 10.129, "b": 6.877, "c": 7.872, "beta": 121.15}, "sites": [["Ag", "4e", 0.25, 0.25, 0], ["Ag", "4i", 0.0937, 0, 0.2502], ["S", "4i", 0.4276, 0, 0.702], ["O", "4i", 0.1428, 0, 0.9879], ["O", "4i", 0.3382, 0, 0.7987], ["O", "4i", 0.3315, 0, 0.4847], ["O", "8j", 0.0285, 0.3211, 0.7579]], "relaxed_in": "r²SCAN", "starting_structure": "a calculated one from the Open Quantum Materials Database"}, "ground_state": {"method": "r²SCAN", "program": "dft", "energy_above_hull_meV_per_atom": 89, "magnetic_order": "none"}, "notes_on_the_results": {"notes": ["The unshifted direct gap is under 0.15 eV. The dipoles grow as one over that gap, and a shift doesn't shrink them, so the absorption near the edge can be far too high. So none of the figures in these notes is given as a value.", "Optical spectrum by independent particles, in the DFT code with r²SCAN, without excitons, local fields, phonons or spin–orbit coupling. Every transition is moved up by 0.55 eV, which makes the least direct gap 0.63 eV, as in HSE06. The band gap in HSE06 is 0.58 eV, and without phonons nothing is absorbed between the two.", "The transition across r²SCAN's least direct gap, at a point near k = (0.22, 0.02, −0.18), is weak: its Kane energy 2|p|²/m is 0.12 eV, as a mean over polarisations. No transition at that point up to 3.0 eV higher has a mean Kane energy of 1 eV. But absorption is strong just above that gap, from transitions at other k-points, so this one doesn't describe the edge, which is given no Kane energy.", "Averaged over polarisations, absorption reaches 1 per μm (10⁴ cm⁻¹) at 0.63 eV, which is 0.05 eV above the band gap of 0.58 eV, and 10 per μm at 0.64 eV. At 589 nm (2.10 eV) it is 22 per μm.", "The polarisations' onsets lie close together: their spread, from where one reaches 1 per μm to where all do, is 0.06 eV.", "Up to 8 eV, the mean ε₂, smoothed by 0.1 eV, has peaks of 20 at 0.8 eV, 19 at 1.2 eV, 4.9 at 2.6 eV and 2.5 at 3.8 eV.", "With the ions held, the mean permittivity is 15.51 in the static limit, for a long-wave index of 3.94 and a birefringence of 2.865. At 589 nm the mean refractive index is 1.58 (1.51 along b, 1.08 at 4° from a and 2.36 nearly perpendicular to the ab plane), with a birefringence of 1.276. That photon's energy lies above the direct gap, so the index there is the real part of a complex one, and can change fast with the wavelength. The mean index rises by 0.5162 from 656 to 486 nm, for an Abbe number of 1.2, which doesn't count, since the crystal absorbs at or near those wavelengths.", "Sunlight (AM1.5G) offers 63.5 mA/cm² above the band gap of 0.58 eV, of which a film 500 nm thick on a mirror, with no reflection at its front, absorbs 61.4 by direct transitions. With only the radiative loss of a perfect absorber with that gap, the film's efficiency would be 17.5%.", "The shift exceeds the gap that it corrects, so the strength of the absorption near the edge is uncertain. Local fields, which are strong in a molecule or a molecular ion, would lower the index most along its bonds, and can halve the birefringence.", "The remaining notes are on the crystal's structure and ground state.", "In r²SCAN, a gap as narrow as this crystal's is often half the real one, or less."], "on_the_method": {"known_error": "Our tests don't cover a spectrum that fails its checks."}}, "run_times": {"this_property": ["HSE06 single point with band energies, 2 runs (16 atoms, 60 k-points): 29 s (bands at 7 k-points) and 33 s (bands at 5 k-points) on 16 vCPUs (AMD EPYC).", "HSE06 single point (16 atoms, 60 k-points): 22 s on 16 vCPUs (AMD EPYC).", "r²SCAN single point with independent-particle optics (16 atoms, 294 k-points, 124 bands, k·p interpolation between the k-points): 33 s on 16 vCPUs (AMD EPYC).", "r²SCAN single point with independent-particle optics (16 atoms, 294 k-points, 1 k-point for the optics, 19 empty bands): 20 s on 16 vCPUs (AMD EPYC).", "Together these used 37 vCPU-minutes."]}}